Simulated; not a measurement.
{"formula": "SrRuO3", "space_group": "Cm", "property": "refractive index and optical absorption", "method": {"name": "r²SCAN by independent particles, moved to HSE06's gap, without excitons, local fields, phonons or spin–orbit coupling", "program": "dft", "known_error": "We have no test on magnets, and in our tests on 54 other crystals with direct gaps over 1.2 eV, it missed the refractive index measured below the gap by 3% on average."}, "notes": ["The onsets share the error of HSE06's gap. In our one test on a magnet of a 4d or 5d metal HSE06's gap was about 2 eV wider than the measured one, and in 44 magnetic insulators of 3d metals it missed by 0.7 eV on average.", "The remaining notes are on the crystal's structure and ground state.", "r²SCAN can choose the wrong magnetic order, or give one to a crystal that really has none."], "caution": "Some of these results are doubtful; see the notes after them.", "values": {"refractive_index_at_long_wavelengths": 3.36, "electronic_permittivity": 11.5, "refractive_index_at_589_nm": 2.95, "refractive_index_at_589_nm_by_polarisation": {"along b": 1.41, "at 3° from a": 2.22, "nearly perpendicular to the ab plane": 5.22}, "birefringence_at_long_wavelengths": 1.174, "birefringence_at_589_nm": 3.804, "abbe_number": null, "onset_of_direct_absorption_at_1_per_μm_eV": 1.28, "onset_above_band_gap_eV": 0.11, "onset_of_direct_absorption_at_10_per_μm_eV": 1.3, "direct_absorption_at_589_nm_per_μm": 42, "efficiency_of_an_ideal_solar_cell_0.5_μm_thick_by_direct_absorption_percent": 29.2}, "structure": {"cell": {"a": 9.698, "b": 5.607, "c": 7.668, "beta": 113.41}, "sites": [["Sr", "2a", 0, 0, 0], ["Sr", "2a", 0.1979, 0, 0.6389], ["Sr", "2a", 0.42, 0, 0.2804], ["Ru", "2a", 0.5797, 0, 0.7977], ["Ru", "2a", 0.7222, 0, 0.1471], ["Ru", "2a", 0.8164, 0, 0.4994], ["O", "2a", 0.5025, 0, 0.004], ["O", "2a", 0.6497, 0, 0.5942], ["O", "2a", 0.9411, 0, 0.3426], ["O", "4b", 0.1999, 0.2475, 0.3148], ["O", "4b", 0.2358, 0.2629, 0.9587], ["O", "4b", 0.4316, 0.2573, 0.6811]], "relaxed_in": "r²SCAN", "starting_structure": "a calculated one from the Open Quantum Materials Database"}, "ground_state": {"method": "r²SCAN", "program": "dft", "energy_above_hull_meV_per_atom": 51, "magnetic_order": "antiferromagnetic", "kind_of_order_is_decided_in_this_method": false}, "notes_on_the_results": {"notes": ["Every transition is moved up by 1.07 eV, which makes the least direct gap 1.28 eV, as in HSE06. The band gap in HSE06 is 1.17 eV, and without phonons nothing is absorbed between the two.", "The transition across r²SCAN's least direct gap is weak: its Kane energy 2|p|²/m is 0.05 eV, as a mean over polarisations. No transition at that point up to 3.0 eV higher has a mean Kane energy of 1 eV. But absorption is strong just above that gap, so the transition across the least direct gap doesn't describe the edge.", "The polarisations' onsets lie close together: their spread, from where one reaches 1 per μm to where all do, is 0.07 eV.", "Up to 8 eV, the mean ε₂, smoothed, has 5 peaks, of which the lowest in energy and the most prominent are 13 at 1.4 eV, 14 at 1.7 eV, 14 at 2.2 eV and 6.4 at 7.1 eV.", "Light of 589 nm lies above the direct gap, so the index there is the real part of a complex one, which we haven't tested and which can change fast with the wavelength. The mean index doesn't rise from 656 nm to 486, where it is 2.90 and 1.50, so it has no Abbe number.", "The mean indices, the absorption, its onsets and the efficiency are from n and k averaged over the three principal polarisations, whose permittivities are the eigenvalues of the complex tensor. The electronic permittivity is the mean of those eigenvalues in the static limit, and so needn't be the mean index squared. At 589 nm the three polarisations have indices of 1.41, 2.22 and 5.22, and coefficients 4πk/λ of 40, 24 and 62 per μm. Where the polarisations differ much, a real film or powder can be far from their mean, depending on its grains' size and orientation. Strong transitions at lower photon energies push at least one polarisation's ε₁ near or below zero there. Local fields and those transitions' lifetimes would move and weaken that resonance, so the values at this wavelength are only rough.", "Sunlight (AM1.5G) offers 41.5 mA/cm² above the band gap of 1.17 eV, of which a film 500 nm thick on a mirror, with no reflection at its front, absorbs 36.3 by direct transitions. With only the radiative loss of a perfect absorber with that gap, a film's efficiency would be 29.2%. That is as uncertain as the absorption near the edge.", "The shift exceeds the gap that it corrects, so the strength of the absorption near the edge is uncertain. Where that absorption is strong, the index is uncertain too, even at long wavelengths. In a magnet one shift for all transitions is crude, and those within an ion's own shell, which colour many such crystals, are missing.", "HSE06 can hold up moments and open a false gap in a compound of a 4d or 5d metal that is really a metal, as many ruthenates and molybdates are.", "The remaining notes are on the crystal's structure and ground state.", "The crystal's relaxation began in space group R-3m with 15 atoms in the primitive cell, and didn't keep that symmetry.", "The crystal lies 51 meV per atom above another structure of this formula, one from the Materials Project in space group Pnma.", "Against the structure on which the magnetic orders were first compared, the lowest one's relaxation strains the crystal by up to 2.0% and shifts atoms by up to 0.52 Å.", "Without a U, the gap in r²SCAN of a compound with moments on an open d shell can be several times too narrow.", "The ground state leaves out spin–orbit coupling, which is strong on Ru, and can change or remove the moments, and with them the order and any gap."]}, "run_times": {"this_property": ["HSE06 single point with band energies (30 atoms, 24 k-points, bands at 5 k-points, spin-polarised): 2.8 min on 16 vCPUs (AMD EPYC).", "r²SCAN single point with independent-particle optics, 2 runs (30 atoms, 250 k-points, spin-polarised): 4.2 min (1 k-point for the optics, 95 empty bands) and 94 min (145 empty bands) on 16 vCPUs (AMD EPYC).", "Together these used 27 vCPU-hours."]}}